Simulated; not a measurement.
{"formula": "Ca3NiAl3Ge2", "space_group": "P-62m", "property": "Bader charges", "method": {"name": "r²SCAN, with Bader's analysis of the density", "program": "our DFT code", "known_error": "In our tests on over 100 crystals, our DFT code's and VASP's mean charges of an element differed by 0.01 e in the median, and by about 0.3 e at most, in perchlorates, where our DFT code's match a calculation with all the electrons."}, "notes": ["A Bader charge is not an oxidation state: in a salt it's usually smaller, and in an alloy it also counts how the atoms share the space.", "Our own script averages the atoms' charges, and gives any maximum of the density on a bond between two like atoms of a non-metal or metalloid to those atoms.", "Electrons between the atoms, as in an electride, count as an atom's unless the density has a maximum there."], "values": {"mean_charges_e": {"Ca": 1.32, "Ni": -1.78, "Al": 0.62, "Ge": -2.03}, "mean_basin_volumes_Å3": {"Ca": 13.4, "Ni": 24.8, "Al": 16.1, "Ge": 32.7}}, "structure": {"cell": {"a": 6.918, "c": 4.308}, "sites": [["Ca", "3f", 0.4165, 0, 0], ["Ni", "1a", 0, 0, 0], ["Al", "3g", 0.7723, 0, 0.5], ["Ge", "2d", "1/3", "2/3", 0.5]], "relaxed_in": "r²SCAN", "starting_structure": "a calculated one from the Alexandria database"}, "ground_state": {"method": "r²SCAN", "program": "our DFT code", "energy_above_hull_meV_per_atom": 66, "magnetic_order": "none"}, "run_times": {"this_property": ["Our DFT code, r²SCAN single point with Bader charges (9 atoms, 588 k-points): 36 s on 4 vCPUs (AMD EPYC)."]}}